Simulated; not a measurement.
{"formula": "BaSiN2", "space_group": "Cmce", "property": "point defect", "of": {"defect": "K on Ba's site"}, "method": {"name": "HSE06 supercell at one k-point, with the atoms held where r²SCAN left them after a search in PBEsol, and corrected for its size", "program": "VASP 6.6.1, with our DFT code for the band gap and the permittivities, and pydefect 0.10.1 for the correction", "known_error": "Only two deep acceptors' levels were checked, which were 0.06 and 0.13 eV deeper than measured; it binds localised holes less deeply than our study in r²SCAN, by up to 2 eV in the widest gaps."}, "notes": ["Charges from +1 to −1 were calculated, in a supercell of 64 atoms whose images lie 9.9 Å apart. There, at one mean-value k-point, away from Γ, VASP relaxed eight defect structures with PBEsol, and then, with r²SCAN, the best at each charge that the defect held. A relaxation stops, often at its first step in the second functional, once it is predicted to gain under 4 meV more in the first or 8 meV in the second, and that gain is counted. One that runs out of steps may have up to 50 meV left. The size correction (after Kumagai and Oba) uses a static permittivity of 14.2 to 15.8 by axis.", "Only the nearest neighbours are listed, so longer bonds may be left out.", "The remaining notes are on the crystal's structure and ground state.", "The gap in r²SCAN is typically 20 to 30% too narrow, by our tests."], "caution": "Some of these results are doubtful; see the notes after them.", "structure": {"cell": {"a": 5.612, "b": 11.447, "c": 7.594}, "sites": [["Ba", "8f", 0, 0.1639, 0.0639], ["Si", "8f", 0, 0.0487, 0.6402], ["N", "8e", 0.25, 0.4045, 0.25], ["N", "8f", 0, 0.1012, 0.4201]], "relaxed_in": "r²SCAN", "starting_structure": "a measured one from the Crystallography Open Database"}, "values": {"host_band_gap_eV": 4.12, "stable_charges": [0, -1], "further_charges_may_be_stable": true, "transition_levels": [{"charges": "0/-1", "above_valence_band_eV": null, "below_conduction_band_eV": null}]}, "ground_state": {"method": "r²SCAN", "program": "our DFT code", "energy_above_hull_meV_per_atom": 0, "magnetic_order": "none"}, "notes_on_the_results": {"notes": ["VASP then ran HSE06 on three of the defect's structures and on the perfect cell, with the atoms held. Those are the states that were stable in r²SCAN or might become so, and the hybrid hasn't tested any other charge. The valence-band top is the perfect cell's highest level, moved by r²SCAN's step from its k-point to the true top, and the gap of 4.1 eV is HSE06's by our DFT code.", "As the Fermi level rises through the gap, the defect's charge goes from 0 to −1. (0/−1) isn't settled: at a charge of 0, the study in r²SCAN, with self-interaction taken out, traps its hole, and the hybrid binds it less than that study does, and by under 0.6 eV if at all, on a structure from that study. It isn't known whether the defect can turn positive.", "Counting from the valence-band top, the study from r²SCAN's energies, in the same gap, has (0/−1) at 0.36 eV. That study's energy at a charge of 0 isn't plain r²SCAN's, whose self-interaction tends to spread a carrier. The trapped hole's energy is taken from its orbital, as calculated in the same structure without that carrier.", "At a charge of −1, it has 8 N at 2.79 to 3.46 Å and 2 Si at 3.25 to 3.39 Å, where Ba had 8 N at 2.80 to 3.40 Å and 2 Si at 3.31 to 3.34 Å.", "With self-interaction taken out, the study in r²SCAN traps a hole 0.36 eV from the valence-band top, at a charge of 0. Methods can differ by half an eV or more on such a carrier, even on one structure.", "These further numbers aren't settled. A state at a charge of 0 isn't counted, since a carrier is bound less than in r²SCAN with its self-interaction taken out. If it is counted, then by HSE06's own states, at 0 and −1, (0/−1) lies 0.16 eV above the valence-band top. At a charge of 0 another structure lies 0.05 eV lower, but there a carrier has a wide orbital, which in so small a cell gains too much by exchange with itself.", "No starting structure put a second hole into the first one's distortion, so a state with two may lie lower than any here, which would deepen its level or add one.", "HSE06 often makes so wide a gap too narrow, by a few tenths of an eV or, in the widest, by over 2 eV, so levels may lie further from one edge or both than is given, and one just inside the true gap may be missed."]}, "run_times": {"this_property": ["Our DFT code, r²SCAN single point (16 atoms, 45 k-points): 7 s on 4 vCPUs (AMD EPYC).", "Our DFT code, HSE06 single point with band energies (16 atoms, 32 k-points, bands at 4 k-points): 44 s on 16 vCPUs (AMD EPYC).", "Our DFT code, r²SCAN single point with band energies (16 atoms, 90 k-points, bands at 4 k-points): 12 s on 4 vCPUs (AMD EPYC).", "Our DFT code, r²SCAN DFPT Γ-point phonons, permittivity and Born charges with their ground state (16 atoms, 45 k-points, further k-points of its own for the field's response): 33 s on 16 vCPUs (AMD EPYC).", "pydefect, finite-size charge corrections, 16 runs: 2 to 4 s each on 4 vCPUs (AMD EPYC), summing to 44 s.", "Its runs, timed or not, include those on the perfect crystal, and the semilocal search for the defect's structures."]}}